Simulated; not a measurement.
{"formula": "C34H28Cl4Cu2N2O8", "space_group": "P-1", "property": "refractive index and optical absorption", "method": {"name": "r²SCAN+rVV10 by independent particles, moved to HSE06's gap, without excitons, local fields, phonons or spin–orbit coupling", "program": "dft", "known_error": "We have no test on magnets, and in our tests on 54 other crystals with direct gaps over 1.2 eV, it missed the refractive index measured below the gap by 3% on average."}, "notes": ["The onsets share the error of HSE06's gap. In our tests on nine magnetic oxides of copper, HSE06's gap was always wider than the measured one, by 1.4 eV on average.", "Coordinates of k are in the reciprocal axes of the conventional cell.", "The remaining notes are on the crystal's structure and ground state.", "r²SCAN binds monovalent Cu in oxides too weakly against divalent Cu and the metal, by about 0.1 eV for each Cu atom in our test against measurement. So it makes Cu₂O unstable against CuO and Cu, though the real one is stable.", "Without a U, the gap in r²SCAN+rVV10 of a compound with moments on an open d shell can be several times too narrow.", "r²SCAN+rVV10 can choose the wrong magnetic order, or give one to a crystal that really has none."], "caution": "Some of these results are doubtful; see the notes after them.", "structure": {"cell": {"a": 9.615, "b": 9.602, "c": 10.558, "alpha": 91.33, "beta": 82.88, "gamma": 60.21}, "sites": [["N", "2i", 0.146, 0.4972, 0.4913], ["H", "2i", 0.0449, 0.7792, 0.7231], ["H", "2i", 0.051, 0.6821, 0.3748], ["H", "2i", 0.0605, 0.9733, 0.389], ["H", "2i", 0.0658, 0.6504, 0.113], ["H", "2i", 0.1336, 0.3329, 0.2096], ["H", "2i", 0.1566, 0.0849, 0.9685], ["H", "2i", 0.1549, 0.5866, 0.8775], ["H", "2i", 0.2155, 0.3139, 0.6104], ["H", "2i", 0.2062, 0.7448, 0.2436], ["H", "2i", 0.3703, 0.9786, 0.9056], ["H", "2i", 0.4076, 0.2102, 0.2724], ["H", "2i", 0.4352, 0.7712, 0.1408], ["H", "2i", 0.4652, 0.3104, 0.0924], ["H", "2i", 0.5129, 0.9602, 0.3818], ["Cu", "2i", 0.3726, 0.4951, 0.4906], ["C", "2i", 0.0281, 0.6, 0.4302], ["C", "2i", 0.0785, 0.1621, 0.2969], ["C", "2i", 0.1184, 0.3972, 0.5615], ["C", "2i", 0.1367, 1.0243, 0.3614], ["C", "2i", 0.1782, 0.2257, 0.2607], ["C", "2i", 0.1653, 0.664, 0.0676], ["C", "2i", 0.2154, 0.6269, 0.9363], ["C", "2i", 0.2504, 0.0734, 0.893], ["C", "2i", 0.2436, 0.7171, 0.1409], ["C", "2i", 0.2948, 0.9489, 0.3894], ["C", "2i", 0.3336, 0.1551, 0.2933], ["C", "2i", 0.3483, 0.637, 0.8783], ["C", "2i", 0.365, 0.7899, 0.4435], ["C", "2i", 0.3738, 0.7306, 0.0832], ["C", "2i", 0.3918, 0.0169, 0.3572], ["C", "2i", 0.407, 0.5875, 0.7386], ["C", "2i", 0.4283, 0.6876, 0.9525], ["O", "2i", 0.2797, 0.7227, 0.4544], ["O", "2i", 0.3179, 0.5599, 0.6759], ["O", "2i", 0.4589, 0.4252, 0.3073], ["O", "2i", 0.4928, 0.2698, 0.5301], ["Cl", "2i", 0.209, 0.0243, 0.7441], ["Cl", "2i", 0.2511, 0.2584, 0.8972]], "relaxed_in": "r²SCAN+rVV10", "starting_structure": "a measured one from the Crystallography Open Database"}, "values": {"refractive_index_at_long_wavelengths": 1.67, "electronic_permittivity": 2.79, "refractive_index_at_589_nm": 1.69, "refractive_index_at_589_nm_by_polarisation": {"at 53° from b": 1.61, "at 28° from c": 1.71, "at 20° from a": 1.76}, "birefringence_at_long_wavelengths": 0.139, "birefringence_at_589_nm": 0.145, "abbe_number": 41, "onset_of_direct_absorption_at_1_per_μm_eV": 4.54, "onset_above_band_gap_eV": 0.53, "onset_of_direct_absorption_at_10_per_μm_eV": 5.2, "direct_absorption_at_589_nm_per_μm": 0, "efficiency_of_an_ideal_solar_cell_0.5_μm_thick_by_direct_absorption_percent": 0.0}, "ground_state": {"method": "r²SCAN+rVV10", "program": "dft", "energy_above_hull_meV_per_atom": 253, "magnetic_order": "antiferromagnetic"}, "notes_on_the_results": {"notes": ["Every transition is moved up by 2.61 eV, which makes the least direct gap 4.02 eV, as in HSE06. That is also its band gap, to within 0.02 eV.", "The transition across r²SCAN+rVV10's least direct gap, at the zone-boundary point k = (0.5, 0, 0.5), is forbidden or nearly so: its Kane energy 2|p|²/m is under 0.01 eV. The first transition at that point whose mean Kane energy is 1 eV or more lies 2.72 eV higher.", "Direct absorption that is under 1 per μm, but can still matter in a thick piece, begins at the least direct gap of 4.02 eV.", "Some polarisation reaches 1 per μm at 4.53 eV, and each has done so by 5.13 eV. But they don't all reach it at once until 5.97 eV.", "Up to 11 eV, the mean ε₂, smoothed by 0.1 eV, has 6 peaks, of which the lowest in energy and the most prominent are 0.45 at 5.2 eV, 5.7 at 7.1 eV, 4.5 at 8.1 eV and 1.6 at 10.0 eV.", "The shift exceeds the gap that it corrects, so the strength of the absorption near the edge is uncertain. Where that absorption is strong, the index is uncertain too, even at long wavelengths. In a magnet one shift for all transitions is crude, and those within an ion's own shell, which colour many such crystals, are missing. Local fields would lower the index and the absorption most for light polarised perpendicular to its chains.", "The remaining notes are on the crystal's structure and ground state.", "Its volume ends 9% smaller than in the measured structure from which it began. The calculation leaves out thermal and zero-point expansion."]}, "run_times": {"this_property": ["HSE06 single point with band energies (78 atoms, 12 k-points, bands at 6 k-points, spin-polarised): 2.0 min on 32 vCPUs (AMD EPYC).", "r²SCAN+rVV10 single point with independent-particle optics (78 atoms, 48 k-points, 340 bands, k·p interpolation between the k-points, spin-polarised): 6.2 min on 16 vCPUs (Intel Xeon).", "r²SCAN+rVV10 single point with independent-particle optics (78 atoms, 48 k-points, 1 k-point for the optics, 94 empty bands, spin-polarised): 4.8 min on 16 vCPUs (AMD EPYC).", "Together these used 4.0 vCPU-hours."]}}